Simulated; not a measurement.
{"formula": "CoF3", "space_group": "C2/c", "property": "lattice thermal conductivity", "of": {"temperature_K": 600}, "method": {"name": "the phonons' Boltzmann equation with three-phonon, four-phonon and isotope scattering but none by spins, and wave-like tunnelling between branches, on forces from r²SCAN+U", "program": "The DFT code, phono3py 4.13 and FourPhonon 1.3, with our own scripts for the force constants", "known_error": "Our test against measurement left out runs that failed such a check."}, "notes": ["Those differ slightly, which adds to the error of any difference between the runs, and can by itself fail a check.", "The forces are those of the antiferromagnetic state that was calculated, at 0 K. Heat that the spins carry is left out, and so is their scattering of phonons. That scattering would lower the lattice's part, above all where the spins are disordered. In our test at 300 K, MnF₂, MnO and MnTe, and NiO and Fe₂O₃ with a U, came out at 0.7 to 1.4 times their measured conductivities, but Cr₂O₃ at 3.4 times.", "An element's sites are numbered in the order in which the structure lists them.", "Wavevectors q are in the reciprocal axes of the conventional cell.", "The remaining notes are on the crystal's structure and ground state.", "In our tests on five chlorides and bromides, the gap in r²SCAN with a U was up to 1.5 eV too narrow. We have tested no fluoride, whose gap may be several eV too narrow.", "r²SCAN+U can choose the wrong magnetic order, or give one to a crystal that really has none.", "With a U, an order of the d orbitals can distort a crystal far more than it really does."], "caution": "Some of these results are doubtful; see the notes after them.", "values": {"conductivity_W_per_m_K": null}, "structure": {"cell": {"a": 8.54, "b": 5.04, "c": 5.253, "beta": 121.89}, "sites": [["Co", "4c", 0.25, 0.25, 0], ["F", "4e", 0, 0.6311, 0.25], ["F", "8f", 0.1917, 0.0623, 0.243]], "relaxed_in": "r²SCAN+U (U = 2.3 eV on Co)", "starting_structure": "a measured one from the Crystallography Open Database"}, "ground_state": {"method": "r²SCAN+U", "program": "dft", "energy_above_hull_meV_per_atom": 0, "magnetic_order": "antiferromagnetic"}, "notes_on_the_results": {"notes": ["The conductivity isn't settled, since the fitted force constants miss the cubic forces by 25.0%, where the limit is 25%. That is a failure of the fit, which in a magnet or a metal can come of the electrons changing their state as the atoms move.", "Its phonons' widths are on average 10.2% of their frequencies, where we trust this perturbation theory only up to 8%. The solution itself came to 2.89 W/(m K), as a mean over directions. That and the figures below may be far off, and count as no values. In our tests, crystals that were too anharmonic mostly came out at 0.4 to 0.9 times their measured conductivities, but CuI at 4 times. The force constants were fitted to the forces in 178 randomly displaced supercells, with Born charges found by perturbation theory with PBEsol+U, on the crystal as relaxed in that, with a U of 3.32 eV on Co.", "By direction, the solution came to 2.73 W/(m K) along a, 2.42 along b and 3.11 along c, and its principal values are 2.42, 2.68 and 3.57. The lowest lies along b.", "The heat capacity is 3.29 MJ/(m³ K). In displacements as large as classical thermal motion's, the cubic forces are 29% of the harmonic ones. The strongest bonds set that figure, which says little of a loosely held atom. Over all the modes, most of which carry little heat, the phonons' widths are on average 10.2% of their frequencies. Four-phonon collisions make 15% of the scattering of those that carry the heat.", "Half of the heat is carried by phonons below 78 cm⁻¹, and nine tenths below 280, in a spectrum that reaches 659. Half is carried by free paths of over 4.6 nm, in modes that hold 2.3% of the heat capacity. Half is carried by phonons that are faster than 3.0 km/s, and half by those that live longer than 1.5 ps. These medians follow whichever modes still carry the heat, so more scattering can raise them.", "By frequency, in steps of 50 cm⁻¹ from zero, the shares of the heat are 27, 39, 12, 6, 3, 3, 3 and 2%, with 4% above 400. By branch, counted from the lowest at each wavevector, the first 6 carry 31, 28, 16, 2, 2 and 2%, and the other 18 together 19%.", "These are the 8 modes with the largest shares of the heat on this mesh of 1,386 wavevectors, each with its number of equivalent wavevectors, its frequency, speed and lifetime, and their joint share: branch 2 at q = (1/7, 0, 0), ×2, 17 cm⁻¹, 3.0 km/s, 30 ps, 1.5%; branch 2 at q = (1/7, 1/11, 0), ×4, 31 cm⁻¹, 4.7 km/s, 6.8 ps, 1.4%; branch 2 at q = (1/7, 1/11, −1/9), ×4, 24 cm⁻¹, 2.7 km/s, 18 ps, 1.2%; branch 2 at q = (0, 1/11, 1/9), ×4, 38 cm⁻¹, 4.7 km/s, 5.8 ps, 1.2%; branch 3 at q = (0, 0, 1/9), ×2, 44 cm⁻¹, 5.2 km/s, 7.4 ps, 1.1%; branch 3 at q = (1/7, 1/11, 0), ×4, 40 cm⁻¹, 5.1 km/s, 4.5 ps, 1.1%; branch 1 at q = (0, 1/11, 0), ×2, 16 cm⁻¹, 2.6 km/s, 32 ps, 1.1%; branch 3 at q = (1/7, 0, −1/9), ×2, 33 cm⁻¹, 4.8 km/s, 7.5 ps, 1.1%. The modes nearest Γ also stand for the longer waves that the mesh misses, so their shares, and those of the lowest frequencies, depend on the mesh.", "It would be 13% higher without four-phonon scattering, the same with one isotope of each element, and 1% lower by relaxation times, which treat every collision as resisting the flow. Tunnelling between modes gives 28% of it, or 0.80 W/(m K), which is left out of the shares of the heat above. Our own correction for the longest sound waves, which phono3py's mesh samples poorly, gives 6% of the conductivity. In grains of 100 nm, whose walls scatter every phonon, it is 2.68 W/(m K), or 93% as much. Of the heat in those grains, tunnelling aside, half is carried below 84 cm⁻¹ and nine tenths below 298, and the lowest three branches carry 73%. With the bulk crystal's tunnelling, the conductivity within such a grain is 2.55 W/(m K) along a, 2.26 along b and 2.88 along c. Tunnelling isn't calculated again for the mean values without four-phonon scattering, with one isotope of each element and in grains, but is held at 0.80 W/(m K).", "By the fitted force constants, the lowest optical mode at Γ is 120 cm⁻¹, with 100% of its kinetic energy on F (90% on F2); and the lowest mode of the waves that double the cell, at the zone-boundary point q = (1, 0, 0), is 74 cm⁻¹, moving the atoms mostly along c, with 58% of its kinetic energy on Co and 42% on F (42% on F2).", "At 600 K its phonons are strongly damped. Heat then also shifts their frequencies, which is left out, and can change the value by a third or more.", "A separate calculation of its harmonic spectrum, by frozen waves, found no imaginary mode at its own wavevectors.", "The remaining notes are on the crystal's structure and ground state.", "The crystal's relaxation began in space group R-3c with 8 atoms in the primitive cell, and didn't keep that symmetry."]}, "run_times": {"this_property": ["Drawing of randomly displaced supercells: 1 s on 4 vCPUs (Intel Xeon).", "r²SCAN+U single point, 117 runs (spin-polarised): from 16 s (32 atoms, 12 k-points) to 2.2 min (40 atoms, 12 k-points) on 16 vCPUs, summing to 72 min.", "r²SCAN+U single point, 64 runs (spin-polarised): from 27 s (24 atoms, 12 k-points) to 3.1 min (24 atoms, 18 k-points) on 4 vCPUs (AMD EPYC), summing to 61 min.", "r²SCAN+U single point (32 atoms, 12 k-points, spin-polarised): 5.0 min on 16 vCPUs (AMD EPYC).", "PBEsol+U single point, 4 runs (8 atoms, spin-polarised): from 5 s (60 k-points, light settings) to 14 s (5×5×5 k-mesh) on 4 vCPUs (AMD EPYC), summing to 34 s.", "PBEsol+U search for the lowest filling of the orbitals, 2 runs (8 atoms, 3×3×3 k-mesh, spin-polarised, light settings): 5 to 11 s each on 4 vCPUs (AMD EPYC).", "PBEsol+U relaxation, 2 runs (8 atoms, spin-polarised): 12 s (5×5×5 k-mesh, 10 steps) and 14 s (448 k-points, 2 steps) on 16 vCPUs (AMD EPYC).", "PBEsol+U single point with band energies, 3 runs (8 atoms, 448 k-points, spin-polarised): from 8 s (bands at 54 k-points) to 16 s (bands at 263 k-points) on 16 vCPUs (AMD EPYC), summing to 35 s.", "PBEsol+U DFPT permittivity and Born charges with their ground state (8 atoms, 168 k-points, 384-point k-mesh for the field's response in a reduced basis, 640-point k-mesh for the sum of the electric susceptibility, spin-polarised): 2.3 min on 16 vCPUs (AMD EPYC).", "phono3py and FourPhonon, phonon Boltzmann transport with three-phonon scattering and randomly sampled four-phonon processes, after a fit of force constants to given forces (8 atoms, 1,386 three-phonon q-points): 7.0 min on 16 vCPUs (AMD EPYC).", "Together these used 27 vCPU-hours."]}}